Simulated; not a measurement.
{"formula": "NbON", "space_group": "C2/m", "property": "Bader charges", "method": {"name": "r²SCAN, with Bader's analysis of the density", "program": "our DFT code", "known_error": "In our tests on over 100 crystals, our DFT code's and VASP's mean charges of an element differed by 0.01 e in the median, and by about 0.3 e at most, in perchlorates, where our DFT code's match a calculation with all the electrons."}, "notes": ["Sites are numbered by element in the order of the structure's list, and are given only where an element's atoms differ by 0.05 e or more.", "A Bader charge is not an oxidation state: in a salt it's usually smaller, and in an alloy it also counts how the atoms share the space.", "Our own script averages the atoms' charges, and gives any maximum of the density on a bond between two like atoms of a non-metal or metalloid to those atoms.", "The remaining notes are on the crystal's structure and ground state.", "The gap in r²SCAN is typically 20 to 30% too narrow, by our tests."], "values": {"mean_charges_e": {"Nb": 2.68, "O": -1.19, "N": -1.5}, "charges_of_unlike_sites_e": {"Nb1": 2.71, "Nb2": 2.66, "O1": -1.24, "O2": -1.14, "N1": -1.55, "N2": -1.44}, "mean_basin_volumes_Å3": {"Nb": 9.7, "O": 15.4, "N": 14.5}}, "structure": {"cell": {"a": 12.651, "b": 3.953, "c": 6.713, "beta": 106.41}, "sites": [["Nb", "4i", 0.1014, 0, 0.2184], ["Nb", "4i", 0.2098, 0, 0.7966], ["O", "4i", 0.0572, 0, 0.8767], ["O", "4i", 0.1242, 0, 0.513], ["N", "4i", 0.2572, 0, 0.1426], ["N", "4i", 0.3604, 0, 0.7657]], "relaxed_in": "r²SCAN", "starting_structure": "a calculated one from the Materials Project"}, "ground_state": {"method": "r²SCAN", "program": "our DFT code", "energy_above_hull_meV_per_atom": 84, "magnetic_order": "none"}, "notes_on_the_results": {"notes": ["The remaining notes are on the crystal's structure and ground state.", "The crystal lies 84 meV per atom above another structure of this formula, a measured one (COD 1525453) in space group P2_1/c."]}, "run_times": {"this_property": ["Our DFT code, r²SCAN single point with Bader charges (12 atoms, 240 k-points): 34 s on 4 vCPUs (Intel Xeon)."]}}